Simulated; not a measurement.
{"material": "amorphous Sb₄₈Ga₈Te₄₄", "nominal_atomic_percent": {"Ga": 8.0, "Sb": 48.0, "Te": 44.0}, "how_its_cells_were_made": "A learned potential (a NEP) cooled 6 melts of about 100 atoms (starting temperature 1200 K) at 0.7 K/ps, under 0.3 GPa, and another, PET-MAD, annealed them. VASP, in r²SCAN+rVV10 without spin, then relaxed each glass's atoms and volume at 0 K. The melts were cooled under a load, which was chosen to bring six trial glasses near their measured densities. So fast a quench leaves more disorder than a real glass has, and the composition may really crystallise or unmix.", "cell": "Number 1 of 6. One cell's values scatter about the glass's.", "atoms_in_the_cell": {"Ga": 8, "Sb": 48, "Te": 44}, "structure": {"method": "A learned potential's quench, last relaxed in r²SCAN+rVV10 by our DFT code.", "cubic_cell_side_angstrom": 14.949, "positions_angstrom": {"Ga": [[6.41, 9.49, 6.43], [7.07, 9.43, 9.88], [14.16, 8.49, 0.71], [6.07, 8.11, 2.53], [8.25, 12.93, 10.88], [5.31, 6.02, 1.55], [3.54, 2.07, 10.23], [3.07, 9.19, 0.44]], "Sb": [[12.13, 7.1, 12.55], [5.69, 13.09, 4.21], [9.64, 3.47, 8.97], [14.57, 11.93, 8.21], [7.1, 10.23, 13.42], [6.11, 14.43, 14.52], [6.88, 1.46, 12.51], [2.41, 3.09, 0.02], [11.11, 5.65, 14.89], [0.37, 12.06, 3.16], [8.74, 7.36, 14.83], [10.46, 9.4, 1.28], [14.81, 14.31, 14.32], [0.56, 3.71, 5.12], [0.68, 7.14, 7.89], [12.8, 13.16, 1.1], [6.91, 3.27, 7.97], [13.11, 9.94, 9.78], [0.48, 3.6, 12.89], [10.57, 11.16, 7.98], [10.11, 13.87, 4.22], [3.03, 10.09, 9.48], [13.24, 3.61, 6.96], [6.97, 2.07, 3.8], [12.22, 12.91, 6.32], [10.91, 12.64, 13.93], [1.46, 5.52, 1.25], [10.65, 6.17, 8.64], [6.41, 5.21, 10.09], [0.76, 4.44, 9.22], [0.87, 1.34, 1.74], [2.19, 12.84, 0.38], [1.48, 10.12, 6.96], [7.69, 14.52, 2.62], [8.88, 3.64, 2.25], [8.68, 4.21, 11.59], [2.33, 6.13, 11.0], [5.37, 1.87, 1.35], [13.28, 1.57, 10.74], [1.69, 14.19, 6.3], [11.42, 3.13, 4.77], [14.64, 12.06, 12.2], [11.24, 0.0, 8.18], [3.41, 1.33, 5.25], [4.2, 5.69, 5.64], [10.13, 9.53, 5.64], [11.77, 0.57, 2.43], [2.64, 11.85, 4.93]], "Te": [[9.34, 0.15, 11.95], [5.67, 0.52, 10.13], [5.89, 12.43, 11.97], [3.64, 7.23, 8.7], [7.01, 5.09, 5.72], [4.39, 4.04, 11.8], [9.81, 1.53, 0.57], [3.46, 14.87, 13.68], [0.77, 6.49, 5.09], [12.62, 10.11, 14.1], [12.72, 5.14, 10.52], [12.56, 13.74, 10.94], [5.62, 8.33, 11.78], [14.22, 3.58, 2.57], [3.61, 6.72, 14.57], [9.22, 10.48, 11.28], [9.32, 7.01, 11.67], [8.62, 7.61, 2.87], [8.62, 13.25, 8.24], [1.2, 1.2, 11.45], [3.04, 3.17, 7.94], [0.01, 6.76, 13.86], [14.51, 14.56, 4.47], [3.79, 4.45, 3.09], [4.58, 8.4, 4.8], [14.08, 1.06, 7.85], [9.63, 1.25, 6.04], [1.19, 9.13, 2.31], [6.99, 4.37, 0.23], [5.36, 14.64, 6.55], [11.83, 10.91, 3.74], [7.84, 7.84, 7.92], [0.55, 8.72, 10.74], [12.88, 8.49, 7.38], [2.33, 10.76, 13.41], [10.92, 5.73, 5.74], [5.31, 10.3, 1.25], [1.53, 12.86, 10.12], [7.82, 10.94, 4.75], [13.01, 2.49, 13.71], [3.64, 14.84, 2.79], [5.61, 11.11, 8.36], [8.86, 11.87, 0.69], [12.35, 7.1, 2.07]]}}, "density": {"method": "The volume that VASP's r²SCAN+rVV10 gave after the learned potential's quench.", "known_error": "It was about 4% under the measured density in 32 chalcogenide glasses and films.", "g_per_cm3": 5.97}, "thermal_conductivity": {"method": "Calculated by the harmonic theory of Allen and Feldman, in r²SCAN+rVV10 without spin, by our plane-wave PAW DFT code. That relaxed the cell's atoms again at its volume, to 0.003 eV/Å, and found its force constants by perturbation theory, at 420 eV and Γ. They were interpolated to 4×4×4 wavevectors. The long-ranged forces of the Born charges are left out in this cell, where the filled and empty levels at that k-point, which may be a defect's, lie within 0.5 eV, and the levels there are smeared by 0.05 eV. A mode's diffusivity sums its couplings to the others by the heat flux, and we gave that sum's delta function a Gaussian's standard deviation of 0.28 meV, which is four spacings of the lower half of the modes. The modes have Bose–Einstein statistics, and the structure is frozen at every temperature. Anharmonicity, the long free paths of sound waves, any electrons' heat and a film's interfaces are left out.", "known_error": "It usually reads low, and it failed its check on changes. For about 35 chalcogenide glasses and films at room temperature, it gave a median of about 0.75 of the measured value, and 0.6 to 1.15 for eight in ten. Most bulk selenides read about 0.7, as did Ge₂Sb₂Te₅, the best-measured film, while one laboratory's films and two Te-rich glasses mostly read high. It followed the changes among bulk Ge–Ga–Se glasses, but among like tellurides it did worse than assuming none. Other temperatures are unchecked, and many such glasses soften or crystallise below 600 K.", "at_300_k_w_per_m_k": 0.16, "along_x_y_and_z_at_300_k_w_per_m_k": [0.164, 0.156, 0.159], "by_temperature_w_per_m_k": {"100 K": 0.15, "150 K": 0.156, "200 K": 0.158, "250 K": 0.159, "300 K": 0.16, "400 K": 0.16, "500 K": 0.16, "600 K": 0.161}}, "run_times": ["r²SCAN+rVV10 relaxation, perturbation theory and Allen–Feldman sums in our DFT code (100 atoms): 4,401 s on 16 vCPUs (AMD EPYC)."]}